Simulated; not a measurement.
{"subject": "Diffusion of one Sn adatom on Zr(0001)", "series": ["Adatoms on Zr(0001), in which the adatom changes", "Sn adatoms on metals' close-packed faces, in which the substrate's metal changes"], "substrate": "The cell has Zr₆₄ and one adatom, in 12.74 × 12.74 Å at 60°, and is 22.8 Å high. It was cut from the hcp crystal (a = 3.185 Å in PBEsol, and r²SCAN+rVV10's c/a of 1.589), with close-packed rows along x, and its lowest 32 atoms are held. The clean slab was relaxed in each semilocal method, also from one random shake, which found nothing lower by over 0.02 eV. No other reconstruction was tried, whatever the real face does.", "method": {"PBEsol": "Plane-wave PAW in the DFT code, with a cutoff of 420 eV (the middle of a smooth one), 3 × 3 k-points centred on Γ, Gaussian smearing of 0.15 eV extrapolated to zero, and a dipole correction. Sites and saddles were run without spin, unless a test of each found a lower magnetic state. Each site and saddle is converged to 0.03 eV/Å on DFT's own forces, and each saddle's DFT curvature along its path is negative or nearly zero, unless a doubt says otherwise. Forces had an SCF tolerance of 1e-6 eV an atom, which is looser than the default. Each energy had the default, and the program's search for lower electronic states. In a magnetic slab that search keeps the order of the slab's moments.", "r²SCAN+rVV10": "Converged in the same way at its own lattice constant (+1.5%), with a cutoff of 450 eV. PBEsol's points didn't give its barriers, so it had a search of its own, from those paths.", "RPBE": "Converged in the same way at its own lattice constant (+2.4%), with a cutoff of 420 eV. PBEsol's points didn't give its barriers, so it had a search of its own, from those paths.", "search": "The learned potential PET-MAD-S v1.6.0 and then PET-OMAD-S v1.0.0, corrected to this case's 25 PBEsol points, proposed the structures. From 6 unlike places it found 3 sites and traced 3 paths between sites, and 3 exchanges with one surface atom, of which DFT followed the lowest if it came within about 0.6 eV of the hops. Every energy here is DFT's, but which sites a saddle joins, and the stability of each point in other directions, rest on that corrected potential. An exchange that DFT didn't follow can still end far below the adatom's lowest site.", "left_out": "The energies have no zero-point or thermal part, and no spin–orbit coupling. The cell is neutral, and the surface has no defects but those named."}, "known_errors": ["Against 87 measured barriers on flat faces, mostly of metals, r²SCAN+rVV10's median error is 26% (0.08 eV), more often too high than too low, which misses our mark of 20%. Between cases that share an adatom or a substrate and differ by over 0.1 eV, it has the right order in 169 of 186 pairs, with a mean error of 47% of the mean difference. The measurements have errors too, and those of different laboratories sometimes differ severalfold. On the 67 that all three have, the median errors are 25% in r²SCAN+rVV10, 26% in PBEsol and 19% in RPBE.", "Against 26 measured adsorption energies of metal atoms, nearly all on metals, r²SCAN+rVV10's median error is 26% (0.53 eV; always guessing the measured median gives 15%), and it binds too strongly in 21. That misses our mark of 10%.", "A harder search from other starts, begun on another potential, was made for 24 random cases of this sort. It changed none of 31 barriers by over 0.03 eV, and 2 more had a value in only one of the searches. Rearranged structures are only met by chance, and it met one over 0.1 eV below the usual search's lowest in 1 of those cases. In one its lowest site was 1.6 eV (20%) higher.", "In 15 random cases on flat metals, two more layers with a finer k-mesh and more vacuum changed barriers by a mean of 0.01 eV (2% of their mean size) and at most 0.03 eV, and adsorption energies by a mean of 0.04 eV (1% or less of their mean size) and at most 0.14 eV. In 1 case the larger cell gave no barrier. In one more the two cells' lowest sites were unlike structures, 2.8 eV apart.", "In 11 random cases on flat metals, a wider cell changed barriers by a mean of 0.01 eV (3% of their mean size) and at most 0.07 eV, and adsorption energies by a mean of 0.04 eV (1% of their mean size) and at most 0.11 eV. In one more the two cells' lowest sites were unlike structures, 1.1 eV apart."], "meanings": "An adsorption energy is from the clean slab and the free atom, and is negative where the atom binds. A barrier for hopping is the highest saddle on the lowest route that was found from the adatom's lowest site to a copy of it, less that site's energy. A structure counts as rearranged, and not as a site, if an atom of the slab has left its place, or if the adatom lies over 2 Å below where it would touch the slab from above (by covalent radii).", "doubts": ["Some of these results are doubtful; see the notes after them."], "energies_eV": {"barrier for hopping, in the easiest direction": {"PBEsol": 0.052, "r²SCAN+rVV10": 0.128, "RPBE": 0.103}, "adsorption energy": {"PBEsol": -4.414, "r²SCAN+rVV10": -4.396, "RPBE": -3.622}}, "agreement_between_methods": ["The barrier for hopping spans 0.076 eV among these 3 methods, or 81% of their mean size.", "The adsorption energy spans 0.792 eV among these 3 methods, or 19% of their mean size.", "They agree on the sign of each energy that more than one of them gives."], "rates_per_second": {"about": "At 25, 100, 250 and 400 °C, for crossing one copy of that saddle from the site that its barrier counts from, by transition-state theory with no tunnelling or recrossing. Every method takes PBEsol's prefactors, which treat the adatom alone, on a held slab, as a quantum harmonic oscillator. The prefactors haven't been checked against measurements, and an error of 0.1 eV in a barrier changes a rate 49-fold at 25 °C and 5.6-fold at 400 °C.", "hopping, in the easiest direction": {"prefactor": "1.5e12, 1.5e12, 1.5e12, 1.5e12 (from vibrations of 1.7, 1.8 and 3.7 THz at the site, and 2.1 and 3.5 THz across the saddle)", "note": "The barrier is under 3 kT from 25 °C in PBEsol, and from 250 °C in r²SCAN+rVV10 and RPBE. The motion is then no longer by separate hops, and the rate is only a scale.", "PBEsol": "2.0e11, 3.0e11, 4.8e11, 6.3e11", "r²SCAN+rVV10": "1.1e10, 2.9e10, 9.0e10, 1.7e11", "RPBE": "2.8e10, 6.2e10, 1.6e11, 2.6e11", "fastest_over_slowest": "19, 11, 5.4, 3.7"}}, "routes_in_PBEsol": {"barrier for hopping, in the easiest direction": "Routes of this height span the whole plane. On the corrected potential one of them has 3 moves, of 1.1, 1.4 and 1.0 Å, and advances by (-1.6, 2.8) Å."}, "sites_and_saddles_in_PBEsol": {"lowest site": {"place": "an hcp hollow (above an atom of the second layer)", "nearest_neighbours_A": "1 Zr at 2.92, 2 Zr at 2.94", "height_over_the_clean_slab's_outermost_atom_A": 2.27, "most_displaced_atom_of_the_slab": "Zr, by 0.13 Å", "adatom's_Hirshfeld_moment_muB": 0.0, "change_in_the_work_function_eV": 0.1, "atoms_around_the_adatom_A": "Sn 0.00 0.00 0.00; Zr 1.50 -0.87 -2.34; Zr -0.07 1.83 -2.30; Zr -1.62 -0.86 -2.30; Zr 3.12 1.88 -2.17; Zr -0.07 -3.64 -2.17"}, "saddle of the hop": {"energy_over_the_lowest_site_eV": 0.052, "place": "a bridge", "nearest_neighbours_A": "1 Zr at 2.87, 1 Zr at 2.88, 1 Zr at 3.18, 1 Zr at 3.39", "height_over_the_clean_slab's_outermost_atom_A": 2.17, "most_displaced_atom_of_the_slab": "Zr, by 0.23 Å", "adatom's_Hirshfeld_moment_muB": 0.0, "change_in_the_work_function_eV": 0.07, "adatom's_rough_share_of_the_motion_along_the_path": 0.73, "atoms_around_the_adatom_A": "Sn 0.00 0.00 0.00; Zr 0.90 -1.35 -2.36; Zr -0.76 1.53 -2.32; Zr -2.16 -1.19 -2.00; Zr 2.37 1.42 -1.98; Zr -0.69 -4.07 -2.10"}, "other site 1": {"energy_over_the_lowest_site_eV": 0.028, "place": "0.2 Å from a bridge", "nearest_neighbours_A": "1 Zr at 2.85, 1 Zr at 2.90, 1 Zr at 3.09, 1 Zr at 3.28", "height_over_the_clean_slab's_outermost_atom_A": 2.02, "most_displaced_atom_of_the_slab": "Zr, by 0.38 Å", "adatom's_Hirshfeld_moment_muB": 0.0, "change_in_the_work_function_eV": 0.06, "atoms_around_the_adatom_A": "Sn 0.00 0.00 0.00; Zr 1.65 0.22 -2.31; Zr -1.95 0.17 -2.15; Zr -0.18 -2.43 -1.90; Zr -0.17 2.70 -1.85; Zr 2.93 -2.57 -1.90"}}, "in_the_other_searches": {"r²SCAN+rVV10": {"lowest site": {"place": "an hcp hollow (above an atom of the second layer)", "nearest_neighbours_A": "3 Zr at 2.96", "size_of_the_adatom's_moment_muB": 0.11}, "saddle of the easiest hop": {"place": "0.5 Å from a bridge", "nearest_neighbours_A": "1 Zr at 2.83, 1 Zr at 2.99, 1 Zr at 3.16", "size_of_the_adatom's_moment_muB": 0.12}}, "RPBE": {"lowest site": {"place": "an hcp hollow (above an atom of the second layer)", "nearest_neighbours_A": "1 Zr at 3.00, 2 Zr at 3.01", "size_of_the_adatom's_moment_muB": 0.01}, "saddle of the easiest hop": {"place": "0.4 Å from an fcc hollow (above no atom of the second layer)", "nearest_neighbours_A": "2 Zr at 2.96, 1 Zr at 3.13", "size_of_the_adatom's_moment_muB": 0.01}}}, "clean_surface": {"work_function_eV": {"PBEsol": 4.28, "r²SCAN+rVV10": 4.06, "RPBE": 4.03}, "top_layer's_d_band_centre_from_the_Fermi_level_eV": {"PBEsol": {"Zr": 1.35}}, "largest_Hirshfeld_moment_of_an_atom_muB": {"PBEsol": 0.0, "r²SCAN+rVV10": 1.06, "RPBE": 0.62}}, "free_atom": {"moment_muB": {"PBEsol": 2.0, "r²SCAN+rVV10": 2.0, "RPBE": 2.0}, "has_fractional_occupations_in": ["PBEsol"]}, "notes_on_the_results": {"doubts": ["For the lowest site, saddle of the hop and clean slab, the program warned in RPBE that it couldn't confirm the electronic state as the lowest.", "The clean slab is magnetic in r²SCAN+rVV10 (up to 1.06 μB on an atom) and RPBE (up to 0.62 μB on an atom), but not in PBEsol. That magnetism may be an error of the functional, which its values then carry."]}, "run_times": ["r²SCAN+rVV10 relaxation of a bulk metal in the DFT code (2 atoms): 15 s on 8 vCPUs (AMD EPYC).", "r²SCAN+rVV10 relaxation of a clean slab (64 atoms): 4,417 s on 16 vCPUs (AMD EPYC).", "PBEsol relaxation of a bulk metal in the DFT code (2 atoms): 10 s on 8 vCPUs (AMD EPYC).", "PBEsol relaxation of a clean slab, 2 runs (64 atoms): 70 to 541 s each on 16 vCPUs (AMD EPYC).", "search for sites and paths on the learned potential PET-MAD-S v1.6.0 (65 atoms): 479 s on 8 vCPUs (AMD EPYC).", "PBEsol single points that steer the search in the DFT code, 2 runs (65 atoms): 13 to 20 s each on one H100.", "search for sites and paths on the learned potential PET-OMAD-S v1.0.0, corrected to the DFT points so far, 10 runs (65 atoms): 56 to 518 s each on 8 vCPUs (AMD EPYC, Intel Xeon).", "PBEsol points that settle a minimum, and its search for lower states, in the DFT code, 2 runs (65 atoms): 32 to 56 s each on one H100.", "PBEsol points that settle a saddle, and its search for lower states, in the DFT code, 4 runs (65 atoms): 38 to 53 s each on one H100.", "PBEsol single point of a clean slab, with the search for lower states, in the DFT code (64 atoms): 431 s on 16 vCPUs (AMD EPYC).", "PBEsol states of a free atom in the DFT code (1 atoms): 70 s on 8 vCPUs (AMD EPYC).", "PBEsol single points for the adatom's vibrations in the DFT code, 2 runs (65 atoms): 21 to 26 s each on one H100.", "r²SCAN+rVV10 single point of a clean slab, with the search for lower states, in the DFT code (64 atoms): 990 s on 16 vCPUs (AMD EPYC).", "r²SCAN+rVV10 states of a free atom in the DFT code (1 atoms): 148 s on 8 vCPUs (AMD EPYC).", "r²SCAN+rVV10 points that settle a minimum, and its search for lower states, in the DFT code, 3 runs (65 atoms): 44 to 65 s each on one H100.", "r²SCAN+rVV10 points that settle a saddle, and its search for lower states, in the DFT code, 3 runs (65 atoms): 49 to 113 s each on one H100.", "r²SCAN+rVV10 single points that steer the search in the DFT code (65 atoms): 16 s on one H100.", "RPBE relaxation of a bulk metal in the DFT code (2 atoms): 9 s on 8 vCPUs (AMD EPYC).", "RPBE relaxation of a clean slab, 2 runs (64 atoms): 153 to 916 s each on 16 vCPUs (Intel Xeon).", "RPBE single point of a clean slab, with the search for lower states, in the DFT code (64 atoms): 1,692 s on 16 vCPUs (Intel Xeon).", "RPBE states of a free atom in the DFT code (1 atoms): 39 s on 8 vCPUs (AMD EPYC).", "RPBE points that settle a minimum, and its search for lower states, in the DFT code, 3 runs (65 atoms): 55 to 86 s each on one H100.", "RPBE points that settle a saddle, and its search for lower states, in the DFT code, 3 runs (65 atoms): 60 to 108 s each on one H100.", "RPBE single points that steer the search in the DFT code (65 atoms): 13 s on one H100."]}